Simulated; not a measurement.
{"formula": "Y4SnAsS2", "space_group": "Imma", "property": "plasma frequency and Fermi velocity", "method": {"name": "r²SCAN", "program": "The DFT code and BoltzTraP2 26.3.1", "known_error": "In our tests on 28 metals, its plasma frequencies missed the measured ones by 13% in the median and were mostly too high, most of all in the magnets Fe and FeSn, at 1.7 and 2.6 times the measured."}, "notes": ["BoltzTraP2 interpolated the bands from 216 irreducible k-points. The sums over the Fermi surface are at 300 K, without spin–orbit coupling. The plasma frequency is Drude's, unscreened. All electrons are taken to have one mean free path λ, which isn't calculated. Correlations that make electrons heavier are left out."], "structure": {"cell": {"a": 8.185, "b": 8.209, "c": 11.614}, "sites": [["Y", "8h", 0, 0.0102, 0.7498], ["Y", "8i", 0.251, 0.25, 0.5038], ["Sn", "4c", 0.25, 0.25, 0.25], ["As", "4a", 0, 0, 0], ["S", "4b", 0, 0, 0.5], ["S", "4d", 0.25, 0.25, 0.75]], "relaxed_in": "r²SCAN", "starting_structure": "a calculated one from the Alexandria database"}, "values": {"plasma_frequency_eV": 3.56, "rms_fermi_velocity_1e5_m_per_s": 6.56, "resistivity_times_mean_free_path_1e-16_ohm_m2": 25.8, "lowest_plasma_frequency_eV": 3.53, "highest_plasma_frequency_eV": 3.6, "resistivity_times_mean_free_path_along_best_axis_1e-16_ohm_m2": 25.3, "resistivity_times_mean_free_path_along_worst_axis_1e-16_ohm_m2": 26.9}, "ground_state": {"method": "r²SCAN", "program": "dft", "energy_above_hull_meV_per_atom": 61, "magnetic_order": "none"}, "notes_on_the_results": {"notes": ["The plasma frequency is 3.60 eV along b, 3.54 along c and 3.53 along a, with a root mean square of 3.56. On their own k-mesh, these sums have 0.27 states per eV and atom at the Fermi level.", "The resistivity times λ is 25.3 × 10⁻¹⁶ Ω m² along b, 25.4 along a and 26.9 along c, with a harmonic mean of 25.8."]}, "run_times": {"this_property": ["r²SCAN single point with band energies, 5 runs (16 atoms, 5×5×5 k-mesh): from 10 s (bands at 38 k-points) to 43 s (bands at 95 k-points) on 16 vCPUs, summing to 1.9 min.", "BoltzTraP2, band interpolation and Boltzmann transport, 3 runs (16 atoms, 5 bands): from 5 s (95 irreducible k-points) to 6 s (216 irreducible k-points) on 4 vCPUs (AMD EPYC), summing to 17 s.", "Together these used 32 vCPU-minutes."]}}